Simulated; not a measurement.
{"formula": "Y3CuZn", "space_group": "Cmcm", "property": "magnetic ground state among collinear orders", "method": {"name": "r²SCAN", "program": "dft", "known_error": "On metals with no moment on V to Ni or in an f shell in our tests, it told rightly whether a magnet has a net moment or is an antiferromagnet in 4 of 7, gave moments to 7 of 18 that have no magnetic order, and made weak magnets' moments several times too large. Its competing phases and elements may have used any of our builds. Put on one zero, their energies agreed within 0.13 meV per atom in nine of ten, but about one magnetic run in fifty ended in another state."}, "notes": ["The moments are spins alone, and a site's is that within a sphere whose radius is about 0.4 of its atom's shortest bond.", "A label such as Y1 counts that element's sites, in the structure's order."], "caution": "Some of these results are doubtful; see the notes after them.", "structure": {"cell": {"a": 4.996, "b": 19.289, "c": 5.003}, "sites": [["Y", "4c", 0, 0.0688, 0.25], ["Y", "4c", 0, 0.2481, 0.25], ["Y", "4c", 0, 0.4278, 0.25], ["Cu", "4c", 0, 0.6609, 0.25], ["Zn", "4c", 0, 0.8416, 0.25]], "relaxed_in": "r²SCAN", "starting_structure": "a calculated one from the Alexandria database"}, "values": {"magnetic_order": "antiferromagnetic", "kind_of_order_is_decided_in_this_method": true, "net_moment_μB_per_formula_unit": 0.0, "site_moments_μB": {"Y1": [0.2, -0.2]}, "list_of_orders": [{"order": "the ground state's order (spins opposed in half of the Y1–Y1 pairs at 4.99 Å)", "energy_meV_per_magnetic_atom": -18.8}, {"order": "spins opposed in half of the Y3–Y3 pairs at 4.99 Å", "energy_meV_per_magnetic_atom": -8.9}, {"order": "parallel spins (0.1 μB on Y)", "energy_meV_per_magnetic_atom": 0}]}, "ground_state": {"method": "r²SCAN", "program": "dft", "energy_above_hull_meV_per_atom": 38}, "notes_on_the_results": {"notes": ["By their coarse meshes of k-points, the list's energies can be several meV off.", "Spins are parallel out to 3.65 Å, and opposed in half of the Y1–Y1 pairs at 5.00 Å and in all at 6.18 Å. Only some starts reach its moments, and DFT often gives such a metal moments that the real one lacks, so this one's may not be real.", "This is the lowest state found from eight collinear starts. The list's distances and energies, per magnetic atom, are from rougher runs with fewer k-points, on the structure relaxed from parallel spins. With the two compared states relaxed and with the full k-points, this state lies 19.8 meV per magnetic atom below parallel spins. The list leaves out the state without moments, which lies at +19.1. The atoms that count as magnetic here are 1/3 of the Y."]}}